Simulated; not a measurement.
{"compound": "Ga(Me)3", "formula": "C3H9Ga", "g_per_mol": 114.8, "ligands_with_charges_guessed_from_their_bond_lengths": {"Me": "[CH3-], bound by 1 C"}, "crystal": "The start is a measured structure (at 120 K, 2003, Organometallics; COD 4061999). As it's used here, it's in C2/c and is made of molecules, with 8 C3H9Ga in a primitive cell.", "method": "Plane-wave PAW DFT in VASP 6.6.1, at 520 eV, without spin–orbit coupling. rev-vdW-DF2 relaxed the crystal, with its cell and in its starting symmetry unless a mode at Γ proved clearly unstable, and the free molecule. r²SCAN-D4, r²SCAN+rVV10 and, in all but the dearest crystals, PBE0-D4 are single points on those structures. The compound is taken to stay this crystal and to evaporate whole: melting, other crystal forms, the loss of a ligand and decomposition weren't calculated, so a value doesn't show that it can be sublimed. Each molecule is in a cube that keeps it over 9 Å from its images, with a dipole correction. The crystal's k-mesh is 3×2×1 for its energies, in a primitive cell of 6.1×9.6×18.1 Å, and repeats over at least 10.5 Å for its relaxation. PBE0's exact exchange is cut off at 7 Å in both phases. No larger or smaller molecule was tried in the vapour. Every method shares rev-vdW-DF2's harmonic vibrations. The crystal has no thermal expansion or disorder, which overstates the entropy of sublimation and the pressure. The gas is ideal, with one conformer and any mirror image. Above its melting point the real pressure is the liquid's, which is lower. The vibrations come from finite differences, of 0.007 Å in the gas and 0.015 Å in the crystal, in a cell of 312 atoms at one k-point, with Phonopy and no dipole–dipole correction. Imaginary modes count as real, and none as under 8 cm⁻¹. By our own approximation, each group that can turn has a weak further spring, so that its entropy tends to a free rotor's and doesn't grow without limit.", "known_errors": ["In a check against measurements, rev-vdW-DF2 met our marks for enthalpies and temperatures, but missed our mark for changes between like compounds. They're mostly halides, carbonyls, cyclopentadienyls and β-diketonates, with no amide or alkoxide. Some vibrations, single points and gases' shapes were redone after its first scores.", "On 69 measured crystals the enthalpy's mean error was 13% in rev-vdW-DF2, 13% in r²SCAN-D4, 19% in r²SCAN+rVV10 and 11% in PBE0-D4, with biases of +8%, +3%, +17% and +3%. Part of that is the measurements', as two of one compound differ by 13% on average, in the 39 that have several. In rev-vdW-DF2 the change between 92 like pairs was off by 14 kJ/mol (81% of its mean size), with the right sign in 40 of the 53 changes of 10 kJ/mol or more.", "On 29, the kelvins at which a measured pressure is reached were off by 8%, 12%, 8% and 12%, in that order of methods, and the pressures by a mean 1.0, 1.6, 1.0 and 1.7 powers of ten. For the 16 metal-organics, hypothetical packings included, log10 of the calculated pressure over the measured one averaged +1.2, +1.9, +0.1 and +2.4, and 9 M(acac)3's entropies of sublimation were 12 to 20% too high, which r²SCAN+rVV10's high enthalpies offset.", "Hypothetical packings were off by 24% in 25 enthalpies and 15% in 6 temperatures, in rev-vdW-DF2. The worst temperature, ZrBr4's, was off by -44%.", "A second DFT program, our DFT code, repeated 44 early crystals' static energies on the same structures. It differed by a mean 1.5% in r²SCAN+rVV10, but was always lower in rev-vdW-DF2: by 4 to 7% for compounds with carbon, and by up to 18% for halides.", "In small crystals, 680 eV (six tested) or finer grids (five) moved the static energies by 0.6% at most. Another 3 Å on the least vacuum and the mesh's least repeat (eleven) moved them by up to 0.3%, or 2% in SbI3. A larger cell for the vibrations moved six crystals' entropies by up to 1.6%, and their lowest optical modes by up to 7%, but in 39 whose first cell had forces of over 0.04 eV/Å it moved the entropy by up to 6%, and in 17 of those a low mode by 10 to 58%. ", "For a random 30 early molecules of over 35 atoms, a longer search of the gas's shapes, from another seed, gained at most 0.6 kJ/mol (0.3% of the static energy). "], "spin": {"net_unpaired_electrons": "0", "about": "No other spin of the crystal's own molecule was calculated."}, "sublimation": [{"change": "Ga(Me)3, crystal → Ga(Me)3, gas", "static_energy_kJ_per_mol": {"rev-vdW-DF2": 53.1, "r²SCAN-D4": 58.5, "r²SCAN+rVV10": 61.1, "PBE0-D4": 58.3, "range": "8.0 kJ/mol, 14% of their mean size"}, "enthalpy_at_298_K_kJ_per_mol": {"rev-vdW-DF2": 45.5, "r²SCAN-D4": 50.9, "r²SCAN+rVV10": 53.5, "PBE0-D4": 50.7, "range": "8.0 kJ/mol, 16% of their mean size"}, "entropy_at_298_K_and_1_bar_J_per_mol_K": 172, "zero_point_change_kJ_per_mol": -5.1}], "vapour_pressure_over_the_crystal": {"°C": [-125, -75, -25, 25], "log10_Pa": {"r²SCAN-D4": [-4.3, 0.5, 3.2, 5.0], "r²SCAN+rVV10": [-5.2, -0.2, 2.7, 4.6], "PBE0-D4": [-4.2, 0.5, 3.3, 5.1]}, "K_at_which_it_is_133_Pa_(1_Torr)": {"rev-vdW-DF2": 202, "r²SCAN-D4": 225, "r²SCAN+rVV10": 237, "PBE0-D4": 225, "range": "35 K, 16% of their mean size"}}, "parts_of_the_first_static_energy_kJ_per_mol": {"parting_the_rigid_molecules_in_rev-vdW-DF2": 55.1, "their_relaxing_in_the_gas_in_rev-vdW-DF2": -2.0, "the_D4_term_of_r²SCAN-D4": 27.5, "the_D4_term_of_PBE0-D4": 52.6}, "in_rev-vdW-DF2": {"mean_bonds_Å": {"measured": {"Ga–C": 1.962}, "relaxed_crystal": {"Ga–C": 1.985}, "gas": {"Ga–C": 1.975}}, "crystal": {"density_g_per_cm3": 1.515, "short_contacts_between_molecules_Å": {"C···H": 2.75, "H···H": 2.3, "C···C": 3.55, "Ga···C": 3.06}, "lowest_optical_modes_at_Γ_cm-1": "22 22 23 24 27 32 33 34 40 40 43 45", "space_group": "C2/c", "hall_symbol": "-C 2yc", "cell_Å_and_degrees": [18.213, 6.127, 18.06, 90.0, 92.501, 90.0], "fractional_sites": "Ga 0.6063 0.6235 0.6081; Ga 0.6414 0.9700 0.8637; C 0.6420 0.7734 0.7003; C 0.6278 0.7697 0.5128; C 0.5605 0.3312 0.6078; C 0.6415 0.2570 0.8134; C 0.5490 0.8087 0.8824; C 0.7373 0.8372 0.8942; H 0.6547 0.6539 0.7446; H 0.5978 0.8830 0.7175; H 0.6909 0.8730 0.6906; H 0.6829 0.8446 0.5173; H 0.5869 0.9000 0.5022; H 0.6250 0.6534 0.4663; H 0.5422 0.2866 0.6631; H 0.6013 0.2098 0.5913; H 0.5131 0.3236 0.5680; H 0.5856 0.3220 0.8030; H 0.6679 0.2409 0.7600; H 0.6735 0.3763 0.8472; H 0.5037 0.9260 0.8872; H 0.5557 0.7108 0.9334; H 0.5371 0.6977 0.8353; H 0.7325 0.6742 0.9193; H 0.7659 0.9435 0.9356; H 0.7716 0.8235 0.8456"}, "gas": {"Ga(Me)3": {"search": "The learned potential OrbMol-v2 relaxed 16 shaken starts, with any groups turned, and no other isomer tried. DFT relaxed the shape that it has in the crystal's start, and the potential's lowest. They ended within 0.3 kJ/mol.", "ligand_atoms_at_bonding_distance": "Ga has 3 C", "dipole_D": 0.0, "symmetry_within_0.3_Å_with_its_nearly_free_rotors_taken_as_round": {"symmetry_number": 6}, "lowest_modes_cm-1": "14 19 42 144 145 148 501 555 556 597 598 648", "structure_Å": "Ga 0.000 -0.001 -0.001; C -0.702 -0.748 1.687; C 1.672 -0.712 -0.775; C -0.968 1.462 -0.909; H -1.753 -1.053 1.562; H -0.689 0.029 2.469; H -0.124 -1.611 2.046; H 1.611 -1.807 -0.878; H 2.511 -0.504 -0.092; H 1.907 -0.276 -1.756; H -1.792 1.867 -0.306; H -1.386 1.090 -1.859; H -0.278 2.281 -1.166"}}}, "doubts": ["Some of these results are doubtful; see the notes after them."], "notes_on_the_results": {"doubts": ["Free Ga(Me)3 has 1 mode under 15 cm⁻¹ in size. Unless it's only a group's turning, such a mode swings too far in the harmonic model, and each may overstate the pressure two to four times."]}, "run_times": ["r²SCAN single point on a molecule, to choose its spin, in VASP (13 atoms): 44 s on 16 vCPUs (AMD EPYC).", "rev-vdW-DF2 relaxation of a crystal and its cell in VASP (104 atoms): 1,935 s on 16 vCPUs (AMD EPYC).", "rev-vdW-DF2 force constants of a crystal by finite differences in VASP, 10 runs (312 atoms): 2,146 to 3,610 s each on 32 vCPUs (AMD EPYC, Intel Xeon).", "phonons and free energies from the force constants, in Phonopy (104 atoms): 5 s on 4 vCPUs (AMD EPYC).", "single points on a crystal, up to r²SCAN+rVV10, in VASP (104 atoms): 689 s on 16 vCPUs (AMD EPYC).", "single points on a crystal, up to PBE0, in VASP (104 atoms): 3,438 s on 16 vCPUs (AMD EPYC).", "rev-vdW-DF2 single point on a molecule in its crystal's shape, in VASP, 2 runs (13 atoms): 42 to 59 s each on 16 vCPUs (AMD EPYC).", "a search of a molecule's shapes, with the learned potential OrbMol-v2 (13 atoms): 14 s on 8 vCPUs (AMD EPYC).", "rev-vdW-DF2 relaxation of a molecule in VASP, 2 runs (13 atoms): 166 to 356 s each on 16 vCPUs (AMD EPYC).", "rev-vdW-DF2 force constants of a molecule by finite differences in VASP (13 atoms): 1,427 s on 16 vCPUs (AMD EPYC).", "single points on a molecule, up to r²SCAN+rVV10, in VASP (13 atoms): 98 s on 16 vCPUs (AMD EPYC).", "single points on a molecule, up to PBE0, in VASP (13 atoms): 101 s on 16 vCPUs (AMD EPYC)."]}